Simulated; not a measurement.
{"formula": "NaMgCuH4", "space_group": "P2_1/m", "property": "orbital make-up of the electronic states", "method": {"name": "r²SCAN, with Löwdin's projections of the states", "program": "our DFT code", "known_error": "In our tests on 61 crystals, our DFT code and VASP agreed within 0.05 eV on a centre and 1 point on a share nine times in ten, but another choice of orbitals often changes a share by 10 to 60% of itself, and typically moves a centre by 0.1 eV, or by 0.3 for an early metal's d and 0.7 for a metal's p."}, "notes": ["Our DFT code projects the states on free atoms' orbitals, made orthogonal by Löwdin's method, and our own script averages over energy, so counts and shares are approximate.", "A shell's centre is the mean energy of the middle 80% of its filled states, over all its element's atoms, and its marks are the means around their 10% and 90% points. Its count includes its share of the bonds, so a formally empty shell has one too.", "Energies are from the valence-band top, and states are counted down to −12 eV. A shell may have gaps between its marks, so its centre is a mean and needn't be a level. Weight in a distant band can pull a mark far out, and the centre too.", "The shares of the highest filled and the lowest empty state are means over any states that are degenerate with them. Those within 0.3 eV can differ, since a flatter band nearby can outweigh that state.", "The remaining notes are on the crystal's structure and ground state.", "The gap in r²SCAN is typically 20 to 30% too narrow, by our tests."], "caution": "Some of these results are doubtful; see the notes after them.", "values": {"filled_shells": {"Cu 3d": {"electrons_per_atom": 9.8, "centre_eV": -2.48, "lower_mark_eV": -4.2, "upper_mark_eV": -0.9}, "H 1s": {"electrons_per_atom": 1.5, "centre_eV": -3.65, "lower_mark_eV": -6.4, "upper_mark_eV": -0.5}}, "shares_within_0.3_eV_of_the_valence_band_top_percent": {"H 1s": 53, "Cu 3d": 40, "the rest": 7}, "shares_within_0.3_eV_of_the_conduction_band_bottom_percent": {"H 1s": 8, "Cu 3d": 3, "the rest": 89}, "shares_of_the_highest_filled_state_percent": {"H 1s": 56, "Cu 3d": 38, "the rest": 6}, "shares_of_the_lowest_empty_state_percent": {"H 1s": 5, "Cu 3d": 3, "the rest": 92}}, "structure": {"cell": {"a": 4.839, "b": 4.989, "c": 6.537, "beta": 107.16}, "sites": [["Na", "2e", 0.2179, 0.25, 0.4326], ["Mg", "2e", 0.2727, 0.25, 0.9672], ["Cu", "2e", 0.7151, 0.25, 0.8193], ["H", "2e", 0.9048, 0.25, 0.0642], ["H", "2e", 0.9335, 0.25, 0.6757], ["H", "4f", 0.4939, 0.0029, 0.2197]], "relaxed_in": "r²SCAN", "starting_structure": "a calculated one from the Alexandria database"}, "ground_state": {"method": "r²SCAN", "program": "our DFT code", "energy_above_hull_meV_per_atom": 12, "magnetic_order": "none"}, "notes_on_the_results": {"notes": ["The rest of the states lies in shells that aren't named, such as most elements' outer s, or in no orbital, as between the atoms. At the conduction-band bottom it is so large that the named shells are a poor description. Most metals' empty p shells aren't projected on, so their neighbours' counts and shares take in part of that weight."]}, "run_times": {"this_property": ["Our DFT code, r²SCAN single point with density of states (14 atoms, 120 k-points, 1,188-point k-mesh for the density of states): 10 s on 16 vCPUs (AMD EPYC)."]}}